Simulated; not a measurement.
{"formula": "ScPdPt", "space_group": "P6_3/mmc", "property": "Bader charges", "method": {"name": "r²SCAN, with Bader's analysis of the density", "program": "our DFT code", "known_error": "In our tests on over 100 crystals, our DFT code's and VASP's mean charges of an element differed by 0.01 e in the median, and by about 0.3 e at most, in perchlorates, where our DFT code's match a calculation with all the electrons."}, "notes": ["A Bader charge is not an oxidation state: in a salt it's usually smaller, and in an alloy it also counts how the atoms share the space.", "Our own script averages the atoms' charges, and gives any maximum of the density on a bond between two like atoms of a non-metal or metalloid to those atoms.", "Electrons between the atoms, as in an electride, count as an atom's unless the density has a maximum there.", "The values leave out spin–orbit coupling."], "structure": {"cell": {"a": 4.519, "c": 5.542}, "sites": [["Sc", "2c", "1/3", "2/3", 0.25], ["Pd", "2d", "1/3", "2/3", 0.75], ["Pt", "2a", 0, 0, 0]], "relaxed_in": "r²SCAN", "starting_structure": "a calculated one from the Alexandria database"}, "values": {"mean_charges_e": {"Sc": 1.68, "Pd": -0.71, "Pt": -0.97}, "mean_basin_volumes_Å3": {"Sc": 9.7, "Pd": 18.4, "Pt": 21.0}}, "ground_state": {"method": "r²SCAN", "program": "our DFT code", "energy_above_hull_meV_per_atom": 27, "magnetic_order": "none"}, "run_times": {"this_property": ["Our DFT code, r²SCAN single point with Bader charges (6 atoms, 1,089 k-points): 17 s on 4 vCPUs (AMD EPYC)."]}}